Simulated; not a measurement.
{"formula": "VCr2Co5", "space_group": "I4/mmm", "property": "orbital make-up of the electronic states", "method": {"name": "r²SCAN, with Löwdin's projections of the states", "program": "our DFT code", "known_error": "In our tests on 61 crystals, our DFT code and VASP agreed within 0.05 eV on a centre and 1 point on a share nine times in ten, but another choice of orbitals often changes a share by 10 to 60% of itself, and typically moves a centre by 0.1 eV, or by 0.3 for an early metal's d and 0.7 for a metal's p."}, "notes": ["Our DFT code projects the states on free atoms' orbitals, made orthogonal by Löwdin's method, and our own script averages over energy, so counts and shares are approximate.", "A shell's centre is the mean energy of the middle 80% of its filled states, over all its element's atoms, and its marks are the means around their 10% and 90% points. Its count includes its share of the bonds, so a formally empty shell has one too.", "Energies are from the Fermi level, and states are counted down to −12 eV, or −17 for V 3d and Cr 3d. A shell may have gaps between its marks, so its centre is a mean and needn't be a level. Weight in a distant band can pull a mark far out, and the centre too.", "Densities of states are of both spins, and are converged to about 5%, except beside narrow peaks and in dips. Those at the Fermi level are averaged over about 0.1 eV, so beside a steep edge they take in its tail.", "The rest of the states lies in shells that aren't named, such as most elements' outer s, or in no orbital, as between the atoms. Most metals' empty p shells aren't projected on, so their neighbours' counts and shares take in part of that weight.", "The remaining notes are on the crystal's structure and ground state.", "r²SCAN puts the magnetic metals Cr, Fe and Co too low in energy beside many of their compounds, so one that has been made can seem unstable, most of all where that element is among its competing phases.", "r²SCAN can give a metal moments that are too large, or that the real one lacks, and can choose the wrong order."], "caution": "The crystal's structure or ground state is in some doubt; see the notes after the results.", "structure": {"cell": {"a": 3.535, "c": 14.796}, "sites": [["V", "2a", 0, 0, 0], ["Cr", "4e", 0, 0, 0.2531], ["Co", "2b", 0, 0, 0.5], ["Co", "8g", 0, 0.5, 0.1183]], "relaxed_in": "r²SCAN", "starting_structure": "a calculated one from the Alexandria database"}, "values": {"filled_shells": {"V 3d": {"electrons_per_atom": 4.0, "centre_eV": -2.7, "lower_mark_eV": -4.9, "upper_mark_eV": -0.7}, "Cr 3d": {"electrons_per_atom": 5.1, "centre_eV": -2.22, "lower_mark_eV": -4.2, "upper_mark_eV": -0.6}, "Co 3d": {"electrons_per_atom": 7.8, "centre_eV": -2.72, "lower_mark_eV": -4.5, "upper_mark_eV": -0.9}}, "states_at_the_fermi_level_per_eV_per_atom": 0.58, "mean_states_per_eV_per_atom_in_ranges_from_the_fermi_level": {"−1.5 to 0 eV": 1.11, "−0.3 to 0 eV": 0.59, "0 to 0.3 eV": 0.83, "0 to 1.5 eV": 1.15}, "shares_at_the_fermi_level_percent": {"Co 3d": 68, "Cr 3d": 20, "V 3d": 6, "the rest": 6}, "states_at_the_fermi_level_per_eV_per_atom_of_its_element": {"V 3d": 0.3, "Cr 3d": 0.46, "Co 3d": 0.63}}, "ground_state": {"method": "r²SCAN", "program": "our DFT code", "energy_above_hull_meV_per_atom": 124, "magnetic_order": "antiferromagnetic", "kind_of_order_is_decided_in_this_method": false}, "notes_on_the_results": {"notes": ["Within 1.5 eV of the Fermi level the density of states, per eV and atom and averaged over about 0.1 eV, is highest (1.67) at +1.40 eV. Within 1.5 eV of the Fermi level it is lowest (0.56) at −0.05 eV.", "The remaining notes are on the crystal's structure and ground state.", "The magnetic order is undecided, since the lowest states are too close to rank with confidence."]}, "run_times": {"this_property": ["Our DFT code, r²SCAN single point with density of states (16 atoms, 300 k-points, 1,805-point k-mesh for the density of states, spin-polarised): 1.8 min on 16 vCPUs (AMD EPYC)."]}}